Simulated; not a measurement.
{"formula": "LiLaO2", "space_group": "P2_1/c", "property": "Seebeck coefficient against doping and temperature", "of": {"carriers": "holes"}, "method": {"name": "Boltzmann equation at a constant relaxation time, on HSE06's bands with spin–orbit coupling, as our own script fitted them to its levels and r²SCAN's", "program": "The DFT code and BoltzTraP2 26.3.1", "known_error": "In our only tests with gaps over 1 eV in r²SCAN, on three oxides and TiCoSb, whose gaps reach 2.2 eV, it fell short of all 14 measured coefficients, typically by a third."}, "notes": ["BoltzTraP2 interpolated the bands from 282 k-points that symmetry leaves distinct, and misses further points near the edges by about 2 meV.", "Each mass is that of one parabolic band with as many holes and the same conductivity or Seebeck coefficient.", "The values without an axis are for grains of all orientations side by side. In so low a symmetry the axes are the conductivity's principal ones, which are found anew at each doping and temperature.", "While one sign of carrier conducts, the coefficient depends on how the relaxation time changes with energy, and not on its length. The second set of values has scattering in proportion to the density of states, which in doped crystals missed measurements by more, nearly always falling short, and sometimes had the wrong sign.", "Doping only moves the Fermi level in the static crystal's bands, which is crude at 10²¹ per cm³. Phonon drag and polarons are left out, and whether the crystal can be so doped or so heated isn't calculated.", "The remaining notes are on the crystal's structure and ground state.", "The gap in r²SCAN is typically 20 to 30% too narrow, by our tests."], "caution": "Some of these results are doubtful; see the notes after them.", "values": {"net_doping_per_cm3": [1e+18, 1e+19, 1e+20, 1e+21], "seebeck_coefficient_microvolt_per_K": {"300 K": [636, 438, 246, 91], "600 K": [734, 536, 340, 160], "900 K": [789, 591, 393, 203]}, "seebeck_coefficient_with_scattering_by_density_of_states_microvolt_per_K": {"300 K": [573, 376, 189, 43], "600 K": [667, 469, 273, 93], "900 K": [722, 524, 326, 137]}, "seebeck_coefficient_by_axis_microvolt_per_K": {"best conducting": {"300 K": [629, 431, 240, 89], "600 K": [729, 531, 335, 156], "900 K": [784, 585, 388, 198]}, "second": {"300 K": [637, 439, 246, 81], "600 K": [722, 523, 326, 141], "900 K": [774, 576, 378, 188]}, "third": {"300 K": [689, 491, 295, 121], "600 K": [786, 588, 391, 203], "900 K": [834, 636, 438, 244]}}, "conductivity_over_relaxation_time_1e18_per_ohm_m_s": {"300 K": [0.013, 0.13, 1.3, 11], "600 K": [0.01, 0.1, 1.0, 8.9], "900 K": [0.008, 0.08, 0.79, 7.1]}, "conductivity_over_relaxation_time_by_axis_1e18_per_ohm_m_s": {"best conducting": {"300 K": [0.027, 0.27, 2.6, 20], "600 K": [0.02, 0.2, 2.0, 17], "900 K": [0.015, 0.15, 1.5, 14]}, "second": {"300 K": [0.0094, 0.093, 0.91, 7.5], "600 K": [0.0071, 0.07, 0.69, 5.8], "900 K": [0.0051, 0.051, 0.5, 4.4]}, "third": {"300 K": [0.003, 0.03, 0.32, 3.8], "600 K": [0.0036, 0.036, 0.37, 3.8], "900 K": [0.0035, 0.035, 0.35, 3.5]}}, "fermi_level_below_the_valence_band_top_eV": {"300 K": [-0.13, -0.07, 0.0, 0.1], "600 K": [-0.32, -0.2, -0.08, 0.07], "900 K": [-0.54, -0.36, -0.18, 0.02]}, "conductivity_mass_in_electron_masses": {"300 K": [2.1, 2.1, 2.2, 2.7], "600 K": [2.7, 2.7, 2.8, 3.2], "900 K": [3.5, 3.5, 3.6, 3.9]}, "seebeck_mass_in_electron_masses": {"300 K": [3.0, 3.0, 3.0, 3.2], "600 K": [3.2, 3.2, 3.2, 3.3], "900 K": [3.3, 3.3, 3.3, 3.3]}, "highest_power_factor_over_relaxation_time_1e10_W_per_m_K2_s": {"300 K": 9.7, "600 K": 23, "900 K": 30}, "doping_at_that_power_factor_per_cm3": {"300 K": 4e+20, "600 K": 1e+21, "900 K": 1e+21}, "seebeck_coefficient_at_that_power_factor_microvolt_per_K": {"300 K": 146, "600 K": 160, "900 K": 203}, "gap_of_these_bands_eV": 5.18}, "structure": {"cell": {"a": 5.858, "b": 6.205, "c": 5.891, "beta": 101.9}, "sites": [["Li", "4e", 0.167, 0.1431, 0.1948], ["La", "4e", 0.298, 0.5709, 0.1988], ["O", "4e", 0.0748, 0.6293, 0.7979], ["O", "4e", 0.4072, 0.239, 0.9857]], "relaxed_in": "r²SCAN", "starting_structure": "a calculated one from the Materials Project"}, "ground_state": {"method": "r²SCAN", "program": "dft", "energy_above_hull_meV_per_atom": 10, "magnetic_order": "none"}, "notes_on_the_results": {"notes": ["The bands are r²SCAN's, corrected by a fit to HSE06's own levels at 40 k-points. Near the edges the fit misses a point that is left out of it by about 4 meV, on average.", "The bands have a gap of 5.18 eV, against a gap of 4.25 eV in r²SCAN with spin–orbit coupling. HSE06 places f bands only roughly, so these results would be unreliable if the narrow f bands of La lay near a band edge, which this calculation doesn't tell.", "Within 0.3 eV of their top, the valence bands have maxima at Γ (one valley), at a point near k = (0.25, 0, −0.32) (2 valleys, 0.27 eV lower) and at a point near k = (0.29, 0, −0.03) (2 valleys, 0.27 eV lower). Here k is in the reciprocal axes of the conventional cell. Valleys with a barrier of under 15 meV between them count as one.", "The highest power factor is sought among the dopings of 10¹⁷ to 10²¹ per cm³ that give the coefficient the carriers' own sign, and leave the Fermi level within 0.5 eV of the gap. At 600 and 900 K it is still rising at one of those limits."]}, "run_times": {"this_property": ["r²SCAN+SOC single point with band energies, 6 runs (16 atoms, 40 k-points): from 9 s (bands at 10 k-points) to 31 s (bands at 81 k-points) on 16 vCPUs (AMD EPYC), summing to 2.2 min.", "Gaussian-process model of a hybrid's correction to the bands, 3 runs: 2 to 3 s each on 4 vCPUs (AMD EPYC), summing to 8 s.", "HSE06+SOC single point with band energies, 2 runs (16 atoms, 3×3×3 k-mesh, light settings): 81 s (bands at 12 k-points) and 1.9 min (bands at 18 k-points) on 16 vCPUs (AMD EPYC).", "BoltzTraP2, band interpolation and Boltzmann transport (16 atoms, 16 bands, 282 irreducible k-points): 5 s on 4 vCPUs (AMD EPYC).", "BoltzTraP2, band interpolation and search for valleys (16 atoms, 16 bands, 282 irreducible k-points): 2 s on 4 vCPUs (AMD EPYC).", "Together these used 89 vCPU-minutes."]}}